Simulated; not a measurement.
{"formula": "HoCuS2", "space_group": "Pnma", "property": "point defect", "of": {"defect": "Ho on Cu's site"}, "method": {"name": "r²SCAN supercell at one k-point, searched from several starting structures in PBEsol, corrected for its size, and set against HSE06's band edges, with the 4f electrons of Ho held in the core, as many as Ho³⁺ has", "program": "VASP 6.6.1, with our DFT code for the band edges and the permittivity, and pydefect 0.10.1 for the correction", "known_error": "This sort of defect wasn't checked systematically, but donors' levels deeper than 0.1 eV were 0.4 eV from measured ones on average, and anion vacancies' 0.6 eV; any level at which the 4f shell of Ho gains or loses an electron is missing, and so is any charge that needs one; formation energies were 0.5 eV off for Schottky and Frenkel pairs, nearly all in halides, and a like calculation of neutral oxygen vacancies was 0.8 eV off."}, "notes": ["Charges from +2 to −4 were calculated, in a supercell of 64 atoms whose images lie 10.0 Å apart. There, at one mean-value k-point, away from Γ, VASP relaxed 29 defect structures with PBEsol, and then, with r²SCAN, the best at each charge that the defect held. A relaxation stops, often at its first step in the second functional, once it is predicted to gain under 4 meV more in the first or 8 meV in the second, and that gain is counted. One that runs out of steps may have up to 50 meV left. The size correction (after Kumagai and Oba) uses a static permittivity of 13.4 to 16.3 by axis.", "Aligned by the mean electrostatic potential, HSE06's valence-band top lies 0.63 eV below r²SCAN's, and its conduction-band bottom 0.09 eV above r²SCAN's, whose gap is 1.90 eV with the supercell's settings. The 4f electrons of Ho are held in the core, so any band edge, level or trapping that they would bring is left out. Unless it is said below, a deep level stays put while those edges move, so its depth changes by that edge's shift.", "The remaining notes are on the crystal's structure and ground state.", "Ho is calculated as trivalent, with its 4f electrons held in the core, so their moment and levels are left out. Its PAW file is pslibrary's, regenerated with an added f projector that was set by agreement with VASP.", "r²SCAN puts Cu's and Ag's filled d levels too high, so such a compound's gap is typically 0.6 to 1.1 eV too narrow, and can close."], "caution": "Some of these results are doubtful; see the notes after them.", "values": {"host_band_gap_eV": 2.63, "stable_charges": null, "transition_levels": [{"charges": "+2/+1", "above_valence_band_eV": null, "below_conduction_band_eV": null}, {"charges": "+1/0", "above_valence_band_eV": null, "below_conduction_band_eV": null}], "formation_energy_with_fermi_level_at_valence_band_top_eV": {"+2": 0.41, "+1": null, "0": 4.73, "-1": 7.38, "-2": 10.2, "-3": 13.53}, "formation_energy_with_fermi_level_in_mid_gap_eV": null, "growth_for_these_energies": {"favours_the_defect": "most", "chemical_potentials_from_elements_at_0_K_eV": {"Ho": -4.79, "Cu": 0.0}, "in_equilibrium_with": ["elemental Cu", "solid Ho₂S₃ (structure by analogy)"]}, "opposite_growth": {"chemical_potentials_from_elements_at_0_K_eV": {"Ho": -5.5, "Cu": -0.2}, "in_equilibrium_with": ["solid CuS from the Materials Project"], "adds_to_formation_energy_eV": 0.51}, "unpaired_electrons_outside_4f_shells": {"+2": 0, "+1": 1, "0": null}}, "structure": {"cell": {"a": 13.345, "b": 3.925, "c": 6.225}, "sites": [["Ho", "4c", 0.1342, 0.25, 0.0009], ["Cu", "4c", 0.4562, 0.25, 0.1225], ["S", "4c", 0.2965, 0.25, 0.258], ["S", "4c", 0.4606, 0.25, 0.7452]], "relaxed_in": "r²SCAN", "starting_structure": "a measured one from the Crystallography Open Database"}, "ground_state": {"method": "r²SCAN", "program": "our DFT code", "energy_above_hull_meV_per_atom": 0, "magnetic_order_without_4f_moments": "none"}, "notes_on_the_results": {"notes": ["The charges' crossing (+2/0) lies 2.16 eV above the valence-band top. It isn't clear whether one of its orbitals shifts with a band edge from r²SCAN to HSE06, which leaves its acceptor level unsettled.", "At a charge of +2, it has 4 S at 2.50 to 2.62 Å and 2 Cu at 3.03 Å, where Cu had 4 S at 2.29 to 2.40 Å and 2 Cu at 2.75 Å, and lies 0.6 Å off the site. At a charge of 0, it has 4 S at 2.48 to 2.61 Å and 1 Cu at 3.02 Å, where Cu had 4 S at 2.29 to 2.40 Å and 2 Cu at 2.75 Å (of which 1 Cu is now 3.03 Å away), and lies 0.3 Å off the site. At a charge of +1 the defect has the localised electron. 28% of its orbital is on one Ho, with 14% in all on two more Ho nearby. The first Ho's 4 bonds to S, of 2.50 to 2.62 Å, change by between −0.01 and +0.03 Å. The Ho moves 0.22 Å relative to those neighbours. Farther out, one Cu at 3.03 Å moves most, by 0.44 Å.", "The following capture's numbers are only for information, and aren't settled, since the energy of one of its two charges isn't. At a charge of +1 the defect can capture a hole from the valence-band top, which frees 1.93 eV. The atoms then move, by 6.1 amu^½ Å in mass-weighted distance, and give 0.25 eV to phonons, so the emission peaks at 1.68 eV. Of that relaxation, 0.13 eV is the correction for the cell's size, mostly for the ions' polarisation beyond it. The motion and its forces are only those within the cell. By the forces that set off that motion, the phonons' mean energy is 30 meV, and so the Huang–Rhys factor is 8.3. That makes the band 0.20 eV wide at half its height in the cold, and 0.28 eV at 300 K. The two states' parabolas cross 2.9 eV up, which is the classical barrier to capture without light. Any error in HSE06's gap passes into these energies.", "The spin isn't settled, since with two unpaired electrons the charge of 0 lies only about 0.10 eV higher than with none.", "At a charge of +1 the electron is loosely trapped. In our tests such ones came out up to 1.1 eV deeper than in HSE06, so that charge's energy and levels aren't settled. That charge may be the lowest in mid-gap, so the energy there isn't settled.", "These numbers aren't settled, and are only for information. The charges that came out stable are +2, +1 and 0. With the Fermi level at the valence-band top, the formation energy came out at 2.34 eV at a charge of +1. A localised carrier's energy is from an orbital of the distorted cell without it, and moves with its band edge from r²SCAN to HSE06. Counted from the valence-band top, the runs put the level (+2/+1) at 1.93 eV and the level (+1/0) at 2.39 eV. In mid-gap the formation energy came out at 3.04 eV.", "With the Fermi level at the valence-band top, the formation energy is 17.00 eV at a charge of −4. By these runs that charge is never stable, and in a larger cell the defect may not keep it.", "At a charge of −3, where it isn't stable, the last carriers may be the band's own, which only so small a cell holds near the defect. Each charge's spin was chosen at a k-point that splits degenerate levels, and in PBEsol unless another came close there, so a higher one may be the true one. Only the nearest neighbours are listed, so longer bonds may be left out. HSE06 often makes so wide a gap too narrow, by a few tenths of an eV or, in the widest, by over 2 eV, so levels may lie further from one edge or both than is given, and one just inside the true gap may be missed. The edges' error also passes into the formation energies of charged states, and of those with a shallow or localised carrier."]}, "run_times": {"this_property": ["Our DFT code, r²SCAN single point (16 atoms, 30 k-points): 13 s on 4 vCPUs (AMD EPYC).", "Our DFT code, HSE06 single point with band energies (16 atoms, 30 k-points, bands at 4 k-points): 3.0 min on 16 vCPUs (AMD EPYC).", "Our DFT code, r²SCAN single point with band energies (16 atoms, 64 k-points, bands at 4 k-points): 20 s on 4 vCPUs (AMD EPYC).", "Our DFT code, r²SCAN DFPT Γ-point phonons, permittivity and Born charges with their ground state (16 atoms, 48 k-points, 384-point k-mesh for the field's response in a reduced basis): 8.2 min on 16 vCPUs (AMD EPYC).", "pydefect, finite-size charge corrections, 39 runs: 2 to 5 s each on 4 vCPUs, summing to 1.7 min.", "Its runs, timed or not, include those on the perfect crystal, and any on an element, but not those behind its hull of competing phases."]}}